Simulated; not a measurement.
{"formula": "CaAu3Ga2", "space_group": "C2/m", "property": "orbital make-up of the electronic states", "method": {"name": "r²SCAN, with Löwdin's projections of the states", "program": "our DFT code", "known_error": "In our tests on 61 crystals, our DFT code and VASP agreed within 0.05 eV on a centre and 1 point on a share nine times in ten, but another choice of orbitals often changes a share by 10 to 60% of itself, and typically moves a centre by 0.1 eV, or by 0.3 for an early metal's d and 0.7 for a metal's p."}, "notes": ["Our DFT code projects the states on free atoms' orbitals, made orthogonal by Löwdin's method, and our own script averages over energy, so counts and shares are approximate.", "A shell's centre is the mean energy of the middle 80% of its filled states, over all its element's atoms, and its marks are the means around their 10% and 90% points. Its count includes its share of the bonds, so a formally empty shell has one too.", "Energies are from the Fermi level, and states are counted down to −12 eV, or −17 for Ga 4s and Ga 4p. A shell may have gaps between its marks, so its centre is a mean and needn't be a level. Weight in a distant band can pull a mark far out, and the centre too.", "Densities of states are of both spins, and are converged to about 5%, except beside narrow peaks and in dips. Those at the Fermi level are averaged over about 0.1 eV, so beside a steep edge they take in its tail.", "The rest of the states lies in shells that aren't named, such as most elements' outer s, or in no orbital, as between the atoms. Most metals' empty p shells aren't projected on, so their neighbours' counts and shares take in part of that weight.", "The empty d shell of Ca is projected on for the shares, and not for the counts.", "The d shell of Ca is wide enough to take in part of the neighbours' states, so its weight at the Fermi level can be too high.", "These states are calculated without spin–orbit coupling, which would split Au 5d."], "structure": {"cell": {"a": 17.074, "b": 4.221, "c": 10.336, "beta": 107.08}, "sites": [["Ca", "2a", 0, 0, 0], ["Ca", "4i", 0.1541, 0, 0.6958], ["Au", "2d", 0, 0.5, 0.5], ["Au", "4i", 0.044, 0, 0.3174], ["Au", "4i", 0.2218, 0, 0.3869], ["Au", "4i", 0.3292, 0, 0.0475], ["Au", "4i", 0.3813, 0, 0.8155], ["Ga", "4i", 0.2028, 0, 0.1287], ["Ga", "4i", 0.3628, 0, 0.5505], ["Ga", "4i", 0.4645, 0, 0.2286]], "relaxed_in": "r²SCAN", "starting_structure": "a calculated one from the Alexandria database"}, "values": {"filled_shells": {"Au 5d": {"electrons_per_atom": 9.6, "centre_eV": -4.96, "lower_mark_eV": -6.4, "upper_mark_eV": -3.5}, "Ga 4s": {"electrons_per_atom": 1.4, "centre_eV": -6.58, "lower_mark_eV": -9.4, "upper_mark_eV": -1.5}, "Ga 4p": {"electrons_per_atom": 2.6, "centre_eV": -3.32, "lower_mark_eV": -7.0, "upper_mark_eV": -0.4}}, "states_at_the_fermi_level_per_eV_per_atom": 0.31, "mean_states_per_eV_per_atom_in_ranges_from_the_fermi_level": {"−1.5 to 0 eV": 0.35, "−0.3 to 0 eV": 0.34, "0 to 0.3 eV": 0.34, "0 to 1.5 eV": 0.3}, "shares_at_the_fermi_level_percent": {"Ga 4p": 50, "Ca 3d": 15, "Au 5d": 14, "Ga 4s": 7, "the rest": 15}, "states_at_the_fermi_level_per_eV_per_atom_of_its_element": {"Ca 3d": 0.27, "Au 5d": 0.085, "Ga 4s": 0.062, "Ga 4p": 0.47}}, "ground_state": {"method": "r²SCAN", "program": "our DFT code", "energy_above_hull_meV_per_atom": 22, "magnetic_order": "none"}, "notes_on_the_results": {"notes": ["Within 1.5 eV of the Fermi level the density of states, per eV and atom and averaged over about 0.1 eV, is highest (0.46) at −0.45 eV. Within 1.5 eV of the Fermi level it is lowest (0.25) at +1.30 eV."]}, "run_times": {"this_property": ["Our DFT code, r²SCAN single point with density of states, 2 runs (18 atoms, 324 k-points, 1,792-point k-mesh for the density of states): 5.0 to 5.2 min each on 16 vCPUs (Intel Xeon).", "Of these, the runs added for the analysis of the shells (methods run: r²SCAN) used 83 vCPU-minutes.", "Of these, the runs added for the analysis of the Fermi level (methods run: r²SCAN) used 80 vCPU-minutes.", "A calculation may also rest on runs that weren't added for it."]}}